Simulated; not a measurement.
{"formula": "CuInS2", "space_group": "P-4m2", "property": "relaxed structure and formation energy", "method": {"name": "r²SCAN", "program": "dft", "known_error": "On compounds other than oxides and halides in our tests, it missed measured formation enthalpies by 0.06 eV per atom and volumes by 1.6% on average. Its competing phases and elements may have used one too. Put on one zero, their energies agreed within 0.13 meV per atom in nine of ten, but about one magnetic run in fifty ended in another state."}, "notes": ["A learned potential took the relaxation's first steps, and DFT finished it. No distortion of lower symmetry was looked for, except any that an order of spins or orbitals brings, so the crystal may be unstable against one.", "The hull is built from a list of measured and predicted phases of these elements, in the same method. Most of those were relaxed by a learned potential and then loosely by DFT, which in a few left the potential's cell as it was.", "In our tests the cohesive energies of 22 transition metals missed by 0.4 eV per atom on average, and a compound carries its elements' errors in proportion.", "The formation energy is relative to fcc Cu, tetragonal In and orthorhombic S₈.", "r²SCAN puts Cu's and Ag's filled d levels too high, so such a compound's gap is typically 0.6 to 1.1 eV too narrow, and can close."], "caution": "Some of these results are doubtful; see the notes after them.", "structure": {"cell": {"a": 3.932, "c": 5.49}, "sites": [["Cu", "1a", 0, 0, 0], ["In", "1c", 0.5, 0.5, 0.5], ["S", "2g", 0, 0.5, 0.2222]], "relaxed_in": "r²SCAN", "before_relaxation": {"source": "a calculated one from the Open Quantum Materials Database", "space_group": "P-4m2", "cell": {"a": 3.952, "c": 5.538}, "sites": [["Cu", "1a", 0, 0, 0], ["In", "1c", 0.5, 0.5, 0.5], ["S", "2g", 0, 0.5, 0.2222]]}}, "values": {"formation_energy_eV_per_atom": -0.639, "energy_above_hull_meV_per_atom": 0, "cohesive_energy_eV_per_atom": 3.69, "band_gap_eV": 0.32, "gap_is_direct": true, "least_direct_gap_eV": 0.32, "density_g_per_cm3": 4.74, "volume_Å3_per_atom": 21.22, "magnetic_order": "none", "dimensions_of_bonding": 3, "is_polar": false, "nearest_neighbours_Å": {"Cu–S": 2.31, "In–S": 2.49}, "neighbours": {"Cu": "4 S at 2.31 Å [CuS₄ tetrahedron, angles 106 to 116°]", "In": "4 S at 2.49 Å [InS₄ tetrahedron, angles 104 to 112°]", "S": "2 Cu at 2.31 Å and 2 In at 2.49 Å"}, "shortest_distances_of_other_pairs_Å": {"Cu–In": 3.91, "Cu–Cu": 3.93, "In–In": 3.93}, "lowest_mixture_of_other_formulas": [{"formula": "CuIn5S8", "space_group": "F-43m", "share_of_atoms": 0.5, "formation_energy_eV_per_atom": -0.738, "structure_is_from": "the Materials Project"}, {"formula": "Cu2InS3", "space_group": "Fdd2", "share_of_atoms": 0.429, "formation_energy_eV_per_atom": -0.535, "structure_is_from": "Alexandria"}, {"formula": "Cu", "share_of_atoms": 0.071}], "energy_above_that_mixture_meV_per_atom": -42}, "measured": ["Measured on CuInS2 (chalcopyrite): band gap 1.5 eV (direct, rounded value).", "Measured on CuInS2 (I-42d): band gap 1.53 eV (bulk).", "Measured on CuInS2 (chalcopyrite, I-42d): band gap 1.53 eV.", "Measured on CuInS2 (chalcopyrite, I-42d): band gap 1.53 eV (single crystal, 300 K, spectroscopic ellipsometry).", "Measured on CuInS2 (chalcopyrite, I-42d): density 4.75 g/cm³.", "Measured on InCuS2 (I-42d): formation enthalpy -222 kJ/mol (give or take 0.034, from 902 to 1,110 K, by Knudsen-cell mass spectrometry).", "Measured on CuInS2 (I-42d): formation enthalpy -221.7 kJ/mol.", "Measured on InCuS2 (I-42d): volume 21.22 Å³/atom (diffraction)."], "notes_on_the_results": {"notes": ["With a gap as narrow as this crystal's, r²SCAN can put the wrong valley lowest, as it does in Ge.", "Through its 4 S, Cu shares corners with 4 Cu (Cu–S–Cu 116°) and 8 In. Through its 4 S, In shares corners with 8 Cu and 4 In (In–S–In 104°).", "Another structure of this formula, a measured one (COD 9009929) in space group I-42d, lies 1 meV per atom below the crystal, which counts as a tie, and has nearly the same volume.", "No moments survive from a start with parallel spins.", "The band gap is direct, at Γ."]}, "run_times": {"relaxation_and_ground_state": ["r²SCAN single point, 5 runs (4 atoms): from 3 s (150 k-points, light settings) to 4 s (150 k-points, spin-polarised, light settings) on 4 vCPUs (AMD EPYC), summing to 19 s.", "r²SCAN relaxation (4 atoms, 216 k-points, 4 steps): 5 s on 4 vCPUs (AMD EPYC).", "r²SCAN single point with band energies, 3 runs (4 atoms, 256 k-points): from 3 s (bands at 3 k-points) to 6 s (bands at 149 k-points) on 4 vCPUs (AMD EPYC), summing to 12 s.", "Together these used 2.4 vCPU-minutes."]}}